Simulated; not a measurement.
{"formula": "HfCo3B", "space_group": "Pm-3m", "property": "optical response and colour of a metal", "method": {"name": "r²SCAN", "program": "dft", "known_error": "In our tests on 21 metals, its reflectance near 633 nm missed the measured one by 4 percentage points in the median, but by 19 to 28 in copper, TiN and AuAl₂, and in an earlier test by 38 in VN."}, "notes": ["The spectrum is that of independent particles, without local fields or spin–orbit coupling. The free electrons' damping isn't calculated, but taken as 0.1 eV. The transitions between bands are smeared by 0.1 eV, and their lifetimes, which would smooth peaks and dips, are left out.", "A reflectance is a flat surface's at normal incidence, and the colour is that of its mirror reflection in daylight. They and ε are means over polarisations. The film is free-standing and has that mean ε, and the sunlight is AM1.5G. The sphere is far smaller than the wavelength, and a value for a range is a mean over photon energy. The dip is the lowest clear local minimum from 390 to 750 nm, and its place is only rough.", "These are the figures of the magnetic order that is given, and can change much with that order. The plasma energy and colour can be far off if the moments are false. Its magnetic order, with its orbitals, has less symmetry than the structure, and so adds to any difference between polarisations. Domains, or warmth, would average that part out.", "The remaining notes are on the crystal's structure and ground state.", "r²SCAN puts the magnetic metals Cr, Fe and Co too low in energy beside many of their compounds, so one that has been made can seem unstable, most of all where that element is among its competing phases.", "r²SCAN can give a metal moments that are too large, or that the real one lacks, and can choose the wrong order."], "caution": "The crystal's structure or ground state is in some doubt; see the notes after the results.", "values": {"unscreened_plasma_energy_of_free_electrons_eV": null, "lowest_plasmon_eV": null, "interband_onset_eV": null, "reflectance_percent": {"450 nm": 52, "550 nm": 53, "633 nm": 49, "650 nm": 51}, "permittivity_at_633_nm": {"ε1": 8.7, "ε2": 20}, "dip_in_reflectance": {"wavelength_nm": 620, "reflectance_percent": 48}, "interband_ε2": {"0.5 eV": 36, "0.75 eV": 37, "1 eV": 34, "1.25 eV": 27, "1.5 eV": 21, "2 eV": 19, "3 eV": 16, "5 eV": 13}, "colour_CIELAB": {"L*": 77, "a*": -2, "b*": 1, "C*": 2}, "sunlight_absorbed_by_an_opaque_piece_percent": 48, "daylight_through_a_10_nm_film_percent": 20, "width_of_hyperbolic_range_eV": null, "absorption_of_a_small_sphere_in_water_um2_per_um3": {"400 to 700 nm": 12, "700 to 1350 nm": 4.0}, "mean_interband_ε2_from_800_to_2500_nm": 31}, "structure": {"cell": {"a": 3.841}, "sites": [["Hf", "1a", 0, 0, 0], ["Co", "3c", 0, 0.5, 0.5], ["B", "1b", 0.5, 0.5, 0.5]], "relaxed_in": "r²SCAN", "starting_structure": "a calculated one from the Alexandria database"}, "ground_state": {"method": "r²SCAN", "program": "dft", "energy_above_hull_meV_per_atom": 120, "magnetic_order": "antiferromagnetic"}, "notes_on_the_results": {"notes": ["In this method it is a semimetal, whose few free carriers depend on how the Fermi level is smeared. Their plasma energy comes out about 1.5 eV (1.6 at 44° from a, 1.6 at 35° from c and 1.2 at 55° from c), which is too rough to count as a value, and the plasmon gets none either.", "Up to 8 eV, the mean ε₂ of the transitions between bands has local peaks of 39 at 0.8 eV, 15 at 4.8 eV and 12 at 7.2 eV. It is already over 1 at 0.3 eV, the lowest energy that is looked at, so no onset is given.", "At 633 nm, depending on the polarisation, the reflectance runs from 48 to 51%, a contrast of 3 points.", "Between 0.5 and 5 eV, a small sphere of it in water absorbs with its most prominent peak at 3.72 eV, where its cross-section for each volume is 34 μm² per μm³ and ε is 1.0 + 9.3i for the polarisation that absorbs most. The sphere's plasmon needs ε₁ near −3.5 and a small ε₂.", "From 4.80 eV to 5.10 eV, ε₁ is negative for one polarisation and positive for another, and that is the widest of several such stretches. But to count as hyperbolic it has to be larger in size than ε₂ in both, and no such range is 0.05 eV wide. Within that stretch it comes nearest at 4.89 eV, where ε is −2.1 + 16i at 55° from b and 1.9 + 13i at 43° from c.", "The order of its spins splits polarisations that the structure makes alike, so its contrast between polarisations and any hyperbolic range may owe something to that order, and aren't given as values.", "The remaining notes are on the crystal's structure and ground state.", "In its magnetic order, a distortion strains the crystal by up to 1.8%, which is averaged out in the structure that is given."]}, "run_times": {"this_property": ["r²SCAN single point with independent-particle optics (10 atoms, 9×9×9 k-mesh, 159 bands, k·p interpolation between the k-points, spin-polarised): 2.1 min on 16 vCPUs (Intel Xeon)."]}}